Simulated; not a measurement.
{"material": "amorphous Hf₂La₂O₇ on GaN", "family": "amorphous insulators on GaN and silicon carbide", "design": {"channel": "GaN", "host": "Hf", "guest": "La", "share": 0.5, "nitrogen": 0}, "what": "one periodic stack of amorphous Hf₂La₂O₇ and GaN(0001), with two interfaces", "formula": "Ga120Hf18La18H18N120O72", "method": "Quenched from the melt with the learned potential PET-MAD, and partly relaxed in r²SCAN with the channel's inner planes held. The barriers use this stack's line-up, HSE06 edges for the channel, and dielectric-dependent PBE0 edges for the vibrating glass. The channel is two mirrored halves, whose backs are capped with hydrogen and face each other across a gap.", "check_against_measurements": {"summary": "Barriers for holes were compared with 18 photoemission values from three groups, mostly of simple oxides on GaN. A change of insulator within one group's values was 0.63 eV off, against 1.03 eV for predicting no change, but among the metal oxides alone it was hardly better than predicting no change. Barriers for electrons failed the same check (1.6 eV off, no better than no change), and oxynitrides, the interface's own dipole and the other properties are unchecked.", "properties": {"barrier for holes": {"bar": "missed, with an error in a change of 0.63 eV, where 0.5 was allowed and predicting no change gives 1.03", "least_change_taken_as_resolved": "0.65 eV"}}, "failed": {"barrier for electrons": "an error in a change of 1.63 eV, against a bar of 0.50 and 1.60 for predicting no change"}}, "known_limit": "Against 12 measured cases on GaN and SiC, ten of this method's conduction edges were within about 0.8 eV, as often high as low. MgO's was about 3 eV too low, and that of an oxide of Al and Ti 1.5 eV too high. So a change in the barrier for electrons between insulators was no better than predicting none.", "caveats": ["By our own rule, a cell is partly crystallised if its cations' strongest Bragg peak is over half a perfect crystal's. Glassy ones have 0.15 to 0.4 of it, and some lie between.", "The hybrid's gaps of these glasses can miss those of real films by about 2 eV either way. Silica's is 9.9 eV against a measured 8.9 (Afanas'ev and Stesmans, 2000), and MgO's barriers on GaN are 2.3 eV for holes and 0.1 for electrons, against a measured 1.2 and 2.8 (Supardan and colleagues, 2019)."], "against_photoemission": "This very pair wasn't compared. In the check's HfO₂ on GaN, the barrier for holes is 0.31 eV above the median of 2 series of measurements (whose values span 1.3 eV). In the check's La₂O₃ on GaN, the barrier for holes is 0.97 eV below one group's measured value. This design may miss by another amount.", "quench_ps": 13.8, "partly_crystallised": false, "strongest_bragg_peak_of_the_cations": 0.302, "barriers_ev": {"electrons": 2.184, "holes": 0.432}, "r2scan_gap_at_one_k_point_ev": 1.988, "largest_force_left_ev_angstrom": 0.409, "structure_from_learned_potential": {"lattice_angstrom": [[9.567, 5.524, 0.0], [-9.567, 5.524, 0.0], [0.0, 0.0, 47.054]], "sites_fractional": [["Ga", 0.9909, 0.5004, 0.5961], ["Ga", 0.1656, 0.8347, 0.5886], ["Ga", 0.0063, 0.0083, 0.5965], ["Ga", 0.1604, 0.3393, 0.5951], ["Ga", 0.3308, 0.6674, 0.5984], ["Ga", 0.3375, 0.1654, 0.5956], ["Ga", 0.494, 0.4967, 0.5971], ["Ga", 0.6628, 0.8317, 0.5989], ["Ga", 0.5013, 0.9981, 0.5986], ["Ga", 0.6653, 0.3373, 0.5978], ["Ga", 0.8308, 0.6742, 0.5972], ["Ga", 0.8284, 0.166, 0.5889], ["N", 0.1639, 0.6653, 0.5831], ["N", 0.3358, 0.9979, 0.5819], ["N", 0.1713, 0.1748, 0.5827], ["N", 0.3295, 0.503, 0.5827], ["N", 0.4973, 0.8304, 0.5837], ["N", 0.4999, 0.3344, 0.5824], ["N", 0.6616, 0.6665, 0.5833], ["N", 0.8317, 0.9987, 0.5836], ["N", 0.663, 0.1687, 0.5825], ["N", 0.8296, 0.506, 0.5828], ["N", 0.0003, 0.8391, 0.5822], ["N", 0.993, 0.3355, 0.5812], ["Ga", 0.1672, 0.6647, 0.5406], ["Ga", 0.3357, 0.0015, 0.5402], ["Ga", 0.168, 0.1681, 0.5412], ["Ga", 0.3339, 0.501, 0.5413], ["Ga", 0.4997, 0.8325, 0.5421], ["Ga", 0.5005, 0.3343, 0.5413], ["Ga", 0.6655, 0.6662, 0.5418], ["Ga", 0.8324, 0.9975, 0.5408], ["Ga", 0.6642, 0.1672, 0.5406], ["Ga", 0.8321, 0.5004, 0.5415], ["Ga", 0.998, 0.8333, 0.5402], ["Ga", 0.0006, 0.3347, 0.5397], ["N", 0.0, 0.5, 0.5275], ["N", 0.1667, 0.8333, 0.5275], ["N", 0.0, 0.0, 0.5275], ["N", 0.1667, 0.3333, 0.5275], ["N", 0.3333, 0.6667, 0.5275], ["N", 0.3333, 0.1667, 0.5275], ["N", 0.5, 0.5, 0.5275], ["N", 0.6667, 0.8333, 0.5275], ["N", 0.5, 0.0, 0.5275], ["N", 0.6667, 0.3333, 0.5275], ["N", 0.8333, 0.6667, 0.5275], ["N", 0.8333, 0.1667, 0.5275], ["Ga", 0.0, 0.5, 0.4859], ["Ga", 0.1667, 0.8333, 0.4859], ["Ga", 0.0, 0.0, 0.4859], ["Ga", 0.1667, 0.3333, 0.4859], ["Ga", 0.3333, 0.6667, 0.4859], ["Ga", 0.3333, 0.1667, 0.4859], ["Ga", 0.5, 0.5, 0.4859], ["Ga", 0.6667, 0.8333, 0.4859], ["Ga", 0.5, 0.0, 0.4859], ["Ga", 0.6667, 0.3333, 0.4859], ["Ga", 0.8333, 0.6667, 0.4859], ["Ga", 0.8333, 0.1667, 0.4859], ["N", 0.1667, 0.6667, 0.4723], ["N", 0.3333, 1.0, 0.4723], ["N", 0.1667, 0.1667, 0.4723], ["N", 0.3333, 0.5, 0.4723], ["N", 0.5, 0.8333, 0.4723], ["N", 0.5, 0.3333, 0.4723], ["N", 0.6667, 0.6667, 0.4723], ["N", 0.8333, 1.0, 0.4723], ["N", 0.6667, 0.1667, 0.4723], ["N", 0.8333, 0.5, 0.4723], ["N", 0.0, 0.8333, 0.4723], ["N", 1.0, 0.3333, 0.4723], ["Ga", 0.1667, 0.6667, 0.4307], ["Ga", 0.3333, 1.0, 0.4307], ["Ga", 0.1667, 0.1667, 0.4307], ["Ga", 0.3333, 0.5, 0.4307], ["Ga", 0.5, 0.8333, 0.4307], ["Ga", 0.5, 0.3333, 0.4307], ["Ga", 0.6667, 0.6667, 0.4307], ["Ga", 0.8333, 1.0, 0.4307], ["Ga", 0.6667, 0.1667, 0.4307], ["Ga", 0.8333, 0.5, 0.4307], ["Ga", 0.0, 0.8333, 0.4307], ["Ga", 1.0, 0.3333, 0.4307], ["N", 0.0, 0.5, 0.4171], ["N", 0.1667, 0.8333, 0.4171], ["N", 0.0, 0.0, 0.4171], ["N", 0.1667, 0.3333, 0.4171], ["N", 0.3333, 0.6667, 0.4171], ["N", 0.3333, 0.1667, 0.4171], ["N", 0.5, 0.5, 0.4171], ["N", 0.6667, 0.8333, 0.4171], ["N", 0.5, 0.0, 0.4171], ["N", 0.6667, 0.3333, 0.4171], ["N", 0.8333, 0.6667, 0.4171], ["N", 0.8333, 0.1667, 0.4171], ["Ga", 0.0, 0.5, 0.3755], ["Ga", 0.1667, 0.8333, 0.3755], ["Ga", 0.0, 0.0, 0.3755], ["Ga", 0.1667, 0.3333, 0.3755], ["Ga", 0.3333, 0.6667, 0.3755], ["Ga", 0.3333, 0.1667, 0.3755], ["Ga", 0.5, 0.5, 0.3755], ["Ga", 0.6667, 0.8333, 0.3755], ["Ga", 0.5, 0.0, 0.3755], ["Ga", 0.6667, 0.3333, 0.3755], ["Ga", 0.8333, 0.6667, 0.3755], ["Ga", 0.8333, 0.1667, 0.3755], ["N", 0.1667, 0.6667, 0.3619], ["N", 0.3333, 1.0, 0.3619], ["N", 0.1667, 0.1667, 0.3619], ["N", 0.3333, 0.5, 0.3619], ["N", 0.5, 0.8333, 0.3619], ["N", 0.5, 0.3333, 0.3619], ["N", 0.6667, 0.6667, 0.3619], ["N", 0.8333, 1.0, 0.3619], ["N", 0.6667, 0.1667, 0.3619], ["N", 0.8333, 0.5, 0.3619], ["N", 0.0, 0.8333, 0.3619], ["N", 1.0, 0.3333, 0.3619], ["H", 0.3333, 1.0, 0.3402], ["H", 0.1667, 0.1667, 0.3402], ["H", 0.3333, 0.5, 0.3402], ["H", 0.5, 0.8333, 0.3402], ["H", 0.6667, 0.6667, 0.3402], ["H", 0.6667, 0.1667, 0.3402], ["H", 0.8333, 0.5, 0.3402], ["H", 0.0, 0.8333, 0.3402], ["H", 1.0, 0.3333, 0.3402], ["Ga", 0.9957, 0.4981, 0.0018], ["Ga", 0.1648, 0.8321, 0.9982], ["Ga", 0.9882, 0.9886, 0.999], ["Ga", 0.1625, 0.3303, 0.0077], ["Ga", 0.3206, 0.6638, 0.9983], ["Ga", 0.3295, 0.162, 0.9947], ["Ga", 0.4978, 0.4952, 0.9982], ["Ga", 0.6605, 0.8309, 0.0017], ["Ga", 0.4986, 0.998, 0.9993], ["Ga", 0.6637, 0.332, 0.9996], ["Ga", 0.8324, 0.6663, 0.0078], ["Ga", 0.8306, 0.1609, 0.0022], ["N", 0.1609, 0.6661, 0.0142], ["N", 0.3295, 0.9996, 0.012], ["N", 0.1605, 0.1597, 0.0113], ["N", 0.3313, 0.4999, 0.0126], ["N", 0.49, 0.8262, 0.0135], ["N", 0.4924, 0.3271, 0.0122], ["N", 0.6623, 0.6625, 0.0139], ["N", 0.8291, 0.9945, 0.0153], ["N", 0.6657, 0.1664, 0.0138], ["N", 0.8294, 0.4978, 0.015], ["N", 0.0009, 0.8318, 0.0146], ["N", 0.9965, 0.3316, 0.0152], ["Ga", 0.1669, 0.6677, 0.0552], ["Ga", 0.3332, 0.0004, 0.0539], ["Ga", 0.1669, 0.1634, 0.0549], ["Ga", 0.3353, 0.5026, 0.0554], ["Ga", 0.4982, 0.8329, 0.0549], ["Ga", 0.4983, 0.3316, 0.0541], ["Ga", 0.6647, 0.6662, 0.056], ["Ga", 0.8332, 0.9993, 0.0559], ["Ga", 0.6659, 0.1665, 0.0551], ["Ga", 0.8325, 0.4981, 0.0565], ["Ga", 0.0025, 0.8347, 0.0561], ["Ga", 0.9981, 0.333, 0.0567], ["N", 0.0, 0.5, 0.0688], ["N", 0.1667, 0.8333, 0.0688], ["N", 0.0, 0.0, 0.0688], ["N", 0.1667, 0.3333, 0.0688], ["N", 0.3333, 0.6667, 0.0688], ["N", 0.3333, 0.1667, 0.0688], ["N", 0.5, 0.5, 0.0688], ["N", 0.6667, 0.8333, 0.0688], ["N", 0.5, 0.0, 0.0688], ["N", 0.6667, 0.3333, 0.0688], ["N", 0.8333, 0.6667, 0.0688], ["N", 0.8333, 0.1667, 0.0688], ["Ga", 0.0, 0.5, 0.1104], ["Ga", 0.1667, 0.8333, 0.1104], ["Ga", 0.0, 0.0, 0.1104], ["Ga", 0.1667, 0.3333, 0.1104], ["Ga", 0.3333, 0.6667, 0.1104], ["Ga", 0.3333, 0.1667, 0.1104], ["Ga", 0.5, 0.5, 0.1104], ["Ga", 0.6667, 0.8333, 0.1104], ["Ga", 0.5, 0.0, 0.1104], ["Ga", 0.6667, 0.3333, 0.1104], ["Ga", 0.8333, 0.6667, 0.1104], ["Ga", 0.8333, 0.1667, 0.1104], ["N", 0.1667, 0.6667, 0.124], ["N", 0.3333, 1.0, 0.124], ["N", 0.1667, 0.1667, 0.124], ["N", 0.3333, 0.5, 0.124], ["N", 0.5, 0.8333, 0.124], ["N", 0.5, 0.3333, 0.124], ["N", 0.6667, 0.6667, 0.124], ["N", 0.8333, 1.0, 0.124], ["N", 0.6667, 0.1667, 0.124], ["N", 0.8333, 0.5, 0.124], ["N", 0.0, 0.8333, 0.124], ["N", 1.0, 0.3333, 0.124], ["Ga", 0.1667, 0.6667, 0.1656], ["Ga", 0.3333, 1.0, 0.1656], ["Ga", 0.1667, 0.1667, 0.1656], ["Ga", 0.3333, 0.5, 0.1656], ["Ga", 0.5, 0.8333, 0.1656], ["Ga", 0.5, 0.3333, 0.1656], ["Ga", 0.6667, 0.6667, 0.1656], ["Ga", 0.8333, 1.0, 0.1656], ["Ga", 0.6667, 0.1667, 0.1656], ["Ga", 0.8333, 0.5, 0.1656], ["Ga", 0.0, 0.8333, 0.1656], ["Ga", 1.0, 0.3333, 0.1656], ["N", 0.0, 0.5, 0.1792], ["N", 0.1667, 0.8333, 0.1792], ["N", 0.0, 0.0, 0.1792], ["N", 0.1667, 0.3333, 0.1792], ["N", 0.3333, 0.6667, 0.1792], ["N", 0.3333, 0.1667, 0.1792], ["N", 0.5, 0.5, 0.1792], ["N", 0.6667, 0.8333, 0.1792], ["N", 0.5, 0.0, 0.1792], ["N", 0.6667, 0.3333, 0.1792], ["N", 0.8333, 0.6667, 0.1792], ["N", 0.8333, 0.1667, 0.1792], ["Ga", 0.0, 0.5, 0.2208], ["Ga", 0.1667, 0.8333, 0.2208], ["Ga", 0.0, 0.0, 0.2208], ["Ga", 0.1667, 0.3333, 0.2208], ["Ga", 0.3333, 0.6667, 0.2208], ["Ga", 0.3333, 0.1667, 0.2208], ["Ga", 0.5, 0.5, 0.2208], ["Ga", 0.6667, 0.8333, 0.2208], ["Ga", 0.5, 0.0, 0.2208], ["Ga", 0.6667, 0.3333, 0.2208], ["Ga", 0.8333, 0.6667, 0.2208], ["Ga", 0.8333, 0.1667, 0.2208], ["N", 0.1667, 0.6667, 0.2344], ["N", 0.3333, 1.0, 0.2344], ["N", 0.1667, 0.1667, 0.2344], ["N", 0.3333, 0.5, 0.2344], ["N", 0.5, 0.8333, 0.2344], ["N", 0.5, 0.3333, 0.2344], ["N", 0.6667, 0.6667, 0.2344], ["N", 0.8333, 1.0, 0.2344], ["N", 0.6667, 0.1667, 0.2344], ["N", 0.8333, 0.5, 0.2344], ["N", 0.0, 0.8333, 0.2344], ["N", 1.0, 0.3333, 0.2344], ["H", 0.3333, 1.0, 0.2561], ["H", 0.1667, 0.1667, 0.2561], ["H", 0.3333, 0.5, 0.2561], ["H", 0.5, 0.8333, 0.2561], ["H", 0.6667, 0.6667, 0.2561], ["H", 0.6667, 0.1667, 0.2561], ["H", 0.8333, 0.5, 0.2561], ["H", 0.0, 0.8333, 0.2561], ["H", 1.0, 0.3333, 0.2561], ["O", 0.8613, 0.1545, 0.9642], ["O", 0.6213, 0.8207, 0.7812], ["Hf", 0.6644, 0.7722, 0.8197], ["O", 0.127, 0.3537, 0.6332], ["O", 0.6139, 0.2699, 0.9091], ["O", 0.7119, 0.0578, 0.9138], ["La", 0.237, 0.2561, 0.9203], ["O", 0.5136, 0.0134, 0.8689], ["La", 0.6681, 0.4996, 0.927], ["O", 0.9318, 0.7766, 0.6946], ["O", 0.9653, 0.2717, 0.7246], ["O", 0.5894, 0.2941, 0.8141], ["O", 0.6812, 0.3575, 0.7014], ["La", 0.5138, 0.1484, 0.6659], ["O", 0.6508, 0.4912, 0.8768], ["O", 0.3693, 0.7773, 0.8238], ["O", 0.5286, 0.0031, 0.6358], ["La", 0.8781, 0.9175, 0.6673], ["O", 0.0496, 0.5711, 0.6905], ["O", 0.7193, 0.8259, 0.9088], ["O", 0.6572, 0.8336, 0.9634], ["O", 0.5561, 0.7172, 0.8596], ["O", 0.9438, 0.9263, 0.9624], ["La", 0.8172, 0.5371, 0.6639], ["Hf", 0.007, 0.4534, 0.8657], ["O", 0.8008, 0.1541, 0.7998], ["O", 0.8097, 0.4007, 0.7755], ["O", 0.0056, 0.0899, 0.9178], ["O", 0.7425, 0.9648, 0.8436], ["O", 0.2295, 0.4405, 0.6884], ["La", 0.6453, 0.2828, 0.86], ["O", 0.9208, 0.6433, 0.9259], ["O", 0.2322, 0.0093, 0.7432], ["Hf", 0.9085, 0.1581, 0.8353], ["O", 0.4099, 0.4761, 0.9023], ["O", 0.3102, 0.1544, 0.9551], ["O", 0.5646, 0.5574, 0.8205], ["La", 0.1371, 0.7901, 0.7146], ["O", 0.3487, 0.1426, 0.6335], ["Hf", 0.3197, 0.8271, 0.8664], ["La", 0.8718, 0.4104, 0.7296], ["O", 0.6898, 0.3617, 0.9618], ["O", 0.0749, 0.1658, 0.7585], ["O", 0.8818, 0.4996, 0.847], ["La", 0.8148, 0.0347, 0.7505], ["O", 0.0338, 0.4677, 0.9081], ["La", 0.8981, 0.6234, 0.7997], ["La", 0.4582, 0.6643, 0.7526], ["La", 0.8211, 0.2925, 0.933], ["O", 0.3402, 0.5267, 0.7897], ["O", 0.9291, 0.6456, 0.7423], ["La", 0.4738, 0.6777, 0.9338], ["O", 0.5104, 0.257, 0.752], ["O", 0.6744, 0.3444, 0.6363], ["O", 0.1008, 0.8452, 0.7921], ["Hf", 0.229, 0.5628, 0.8172], ["O", 0.8462, 0.7117, 0.6353], ["O", 0.3689, 0.3104, 0.8482], ["O", 0.9084, 0.8809, 0.7562], ["O", 0.9885, 0.4847, 0.9635], ["Hf", 0.2849, 0.8557, 0.7963], ["O", 0.0716, 0.3722, 0.8323], ["O", 0.3959, 0.2656, 0.6915], ["O", 0.4617, 0.4814, 0.6357], ["O", 0.0425, 0.0974, 0.8473], ["O", 0.2786, 0.6452, 0.9591], ["Hf", 0.1029, 0.6383, 0.936], ["O", 0.6252, 0.5716, 0.7518], ["Hf", 0.8164, 0.9837, 0.9387], ["O", 0.1997, 0.8044, 0.902], ["O", 0.4528, 0.0406, 0.7873], ["Hf", 0.1392, 0.5081, 0.6588], ["Hf", 0.4363, 0.0413, 0.7417], ["O", 0.7153, 0.8484, 0.7162], ["La", 0.0434, 0.8884, 0.9202], ["O", 0.8398, 0.7836, 0.8161], ["Hf", 0.6613, 0.2113, 0.7857], ["Hf", 0.4995, 0.5099, 0.8627], ["La", 0.4311, 0.3566, 0.7915], ["Hf", 0.1053, 0.009, 0.7717], ["O", 0.667, 0.8262, 0.6381], ["O", 0.2052, 0.6107, 0.8597], ["O", 0.4394, 0.8051, 0.8992], ["La", 0.5067, 0.6516, 0.6649], ["O", 0.2346, 0.1342, 0.8033], ["O", 0.3081, 0.6544, 0.6389], ["O", 0.8522, 0.2432, 0.8665], ["O", 0.9865, 0.508, 0.6348], ["O", 0.3871, 0.9662, 0.7027], ["Hf", 0.1475, 0.2791, 0.7215], ["La", 0.2383, 0.2427, 0.656], ["O", 0.0783, 0.1243, 0.6943], ["O", 0.3312, 0.8227, 0.7547], ["Hf", 0.6346, 0.9159, 0.8812], ["O", 0.2479, 0.0944, 0.8917], ["O", 0.5008, 0.5038, 0.9596], ["La", 0.4328, 0.044, 0.9235], ["O", 0.0326, 0.0385, 0.6343], ["O", 0.6512, 0.1187, 0.7459], ["O", 0.6379, 0.5799, 0.6955], ["O", 0.1516, 0.8189, 0.959], ["Hf", 0.5263, 0.3947, 0.7196], ["O", 0.1287, 0.6277, 0.7953], ["Hf", 0.2228, 0.1051, 0.8468], ["O", 0.3534, 0.4049, 0.7379], ["O", 0.2524, 0.9339, 0.8415], ["O", 0.5107, 0.0049, 0.9613], ["Hf", 0.7926, 0.7187, 0.7291]]}, "structure_after_r2scan": {"lattice_angstrom": [[9.567, 5.524, 0.0], [-9.567, 5.524, 0.0], [0.0, 0.0, 47.054]], "sites_fractional": [["Ga", 0.9938, 0.5004, 0.5961], ["Ga", 0.167, 0.8347, 0.5893], ["Ga", 0.0065, 0.0075, 0.5965], ["Ga", 0.1622, 0.3387, 0.5951], ["Ga", 0.3336, 0.6673, 0.5986], ["Ga", 0.3389, 0.1649, 0.5958], ["Ga", 0.4953, 0.4954, 0.5972], ["Ga", 0.6634, 0.83, 0.5999], ["Ga", 0.5044, 0.9992, 0.5984], ["Ga", 0.6675, 0.3374, 0.5977], ["Ga", 0.8324, 0.6727, 0.5975], ["Ga", 0.8298, 0.1663, 0.5897], ["N", 0.1666, 0.666, 0.5831], ["N", 0.3372, 0.9977, 0.5819], ["N", 0.1726, 0.1742, 0.5827], ["N", 0.3311, 0.5029, 0.5826], ["N", 0.4995, 0.8306, 0.5838], ["N", 0.5015, 0.3337, 0.5823], ["N", 0.6631, 0.6657, 0.5835], ["N", 0.8318, 0.9981, 0.5837], ["N", 0.6653, 0.1695, 0.5821], ["N", 0.8324, 0.5059, 0.5826], ["N", 0.0014, 0.8385, 0.5822], ["N", 0.9948, 0.335, 0.5812], ["Ga", 0.1675, 0.665, 0.5409], ["Ga", 0.3358, 0.0014, 0.5405], ["Ga", 0.1682, 0.1683, 0.5414], ["Ga", 0.3341, 0.5011, 0.5416], ["Ga", 0.5001, 0.8325, 0.5424], ["Ga", 0.5008, 0.3343, 0.5415], ["Ga", 0.6656, 0.6662, 0.5422], ["Ga", 0.8322, 0.9974, 0.5412], ["Ga", 0.6648, 0.1675, 0.5407], ["Ga", 0.8324, 0.5007, 0.5417], ["Ga", 0.9983, 0.8333, 0.5405], ["Ga", 0.0005, 0.3346, 0.54], ["N", 0.0, 0.5, 0.5275], ["N", 0.1667, 0.8333, 0.5275], ["N", 0.0, 0.0, 0.5275], ["N", 0.1667, 0.3333, 0.5275], ["N", 0.3333, 0.6667, 0.5275], ["N", 0.3333, 0.1667, 0.5275], ["N", 0.5, 0.5, 0.5275], ["N", 0.6667, 0.8333, 0.5275], ["N", 0.5, 0.0, 0.5275], ["N", 0.6667, 0.3333, 0.5275], ["N", 0.8333, 0.6667, 0.5275], ["N", 0.8333, 0.1667, 0.5275], ["Ga", 0.0, 0.5, 0.4859], ["Ga", 0.1667, 0.8333, 0.4859], ["Ga", 0.0, 0.0, 0.4859], ["Ga", 0.1667, 0.3333, 0.4859], ["Ga", 0.3333, 0.6667, 0.4859], ["Ga", 0.3333, 0.1667, 0.4859], ["Ga", 0.5, 0.5, 0.4859], ["Ga", 0.6667, 0.8333, 0.4859], ["Ga", 0.5, 0.0, 0.4859], ["Ga", 0.6667, 0.3333, 0.4859], ["Ga", 0.8333, 0.6667, 0.4859], ["Ga", 0.8333, 0.1667, 0.4859], ["N", 0.1667, 0.6667, 0.4723], ["N", 0.3333, 1.0, 0.4723], ["N", 0.1667, 0.1667, 0.4723], ["N", 0.3333, 0.5, 0.4723], ["N", 0.5, 0.8333, 0.4723], ["N", 0.5, 0.3333, 0.4723], ["N", 0.6667, 0.6667, 0.4723], ["N", 0.8333, 1.0, 0.4723], ["N", 0.6667, 0.1667, 0.4723], ["N", 0.8333, 0.5, 0.4723], ["N", 0.0, 0.8333, 0.4723], ["N", 1.0, 0.3333, 0.4723], ["Ga", 0.1667, 0.6667, 0.4307], ["Ga", 0.3333, 1.0, 0.4307], ["Ga", 0.1667, 0.1667, 0.4307], ["Ga", 0.3333, 0.5, 0.4307], ["Ga", 0.5, 0.8333, 0.4307], ["Ga", 0.5, 0.3333, 0.4307], ["Ga", 0.6667, 0.6667, 0.4307], ["Ga", 0.8333, 1.0, 0.4307], ["Ga", 0.6667, 0.1667, 0.4307], ["Ga", 0.8333, 0.5, 0.4307], ["Ga", 0.0, 0.8333, 0.4307], ["Ga", 1.0, 0.3333, 0.4307], ["N", 0.0, 0.5, 0.4171], ["N", 0.1667, 0.8333, 0.4171], ["N", 0.0, 0.0, 0.4171], ["N", 0.1667, 0.3333, 0.4171], ["N", 0.3333, 0.6667, 0.4171], ["N", 0.3333, 0.1667, 0.4171], ["N", 0.5, 0.5, 0.4171], ["N", 0.6667, 0.8333, 0.4171], ["N", 0.5, 0.0, 0.4171], ["N", 0.6667, 0.3333, 0.4171], ["N", 0.8333, 0.6667, 0.4171], ["N", 0.8333, 0.1667, 0.4171], ["Ga", 0.0, 0.5, 0.3755], ["Ga", 0.1667, 0.8333, 0.3755], ["Ga", 0.0, 0.0, 0.3755], ["Ga", 0.1667, 0.3333, 0.3755], ["Ga", 0.3333, 0.6667, 0.3755], ["Ga", 0.3333, 0.1667, 0.3755], ["Ga", 0.5, 0.5, 0.3755], ["Ga", 0.6667, 0.8333, 0.3755], ["Ga", 0.5, 0.0, 0.3755], ["Ga", 0.6667, 0.3333, 0.3755], ["Ga", 0.8333, 0.6667, 0.3755], ["Ga", 0.8333, 0.1667, 0.3755], ["N", 0.1667, 0.6667, 0.3619], ["N", 0.3333, 1.0, 0.3619], ["N", 0.1667, 0.1667, 0.3619], ["N", 0.3333, 0.5, 0.3619], ["N", 0.5, 0.8333, 0.3619], ["N", 0.5, 0.3333, 0.3619], ["N", 0.6667, 0.6667, 0.3619], ["N", 0.8333, 1.0, 0.3619], ["N", 0.6667, 0.1667, 0.3619], ["N", 0.8333, 0.5, 0.3619], ["N", 0.0, 0.8333, 0.3619], ["N", 1.0, 0.3333, 0.3619], ["H", 0.3333, 1.0, 0.3402], ["H", 0.1667, 0.1667, 0.3402], ["H", 0.3333, 0.5, 0.3402], ["H", 0.5, 0.8333, 0.3402], ["H", 0.6667, 0.6667, 0.3402], ["H", 0.6667, 0.1667, 0.3402], ["H", 0.8333, 0.5, 0.3402], ["H", 0.0, 0.8333, 0.3402], ["H", 1.0, 0.3333, 0.3402], ["Ga", 0.001, 0.5001, 0.0012], ["Ga", 0.17, 0.8335, 0.9983], ["Ga", 0.9935, 0.9896, 0.9991], ["Ga", 0.1643, 0.3308, 0.0068], ["Ga", 0.3269, 0.6656, 0.9976], ["Ga", 0.3353, 0.1637, 0.9951], ["Ga", 0.5005, 0.4948, 0.9976], ["Ga", 0.6655, 0.8333, 0.001], ["Ga", 0.5036, 1.0, 0.9993], ["Ga", 0.6694, 0.3331, 0.9993], ["Ga", 0.8367, 0.6683, 0.0069], ["Ga", 0.8345, 0.1618, 0.0018], ["N", 0.1669, 0.6673, 0.014], ["N", 0.3344, 0.001, 0.0124], ["N", 0.165, 0.1615, 0.0114], ["N", 0.3342, 0.4999, 0.0124], ["N", 0.4953, 0.8279, 0.0134], ["N", 0.4984, 0.3291, 0.0123], ["N", 0.6655, 0.6634, 0.0135], ["N", 0.8336, 0.9956, 0.0152], ["N", 0.6705, 0.1679, 0.0141], ["N", 0.8352, 0.5007, 0.0148], ["N", 0.0053, 0.8325, 0.0147], ["N", 0.9995, 0.3328, 0.0152], ["Ga", 0.1676, 0.6679, 0.0548], ["Ga", 0.3337, 0.0005, 0.0539], ["Ga", 0.1672, 0.1638, 0.0547], ["Ga", 0.3354, 0.5027, 0.0549], ["Ga", 0.4986, 0.833, 0.0546], ["Ga", 0.4992, 0.3319, 0.0539], ["Ga", 0.6651, 0.6662, 0.0555], ["Ga", 0.8334, 0.9993, 0.0557], ["Ga", 0.6665, 0.1666, 0.055], ["Ga", 0.8332, 0.4985, 0.056], ["Ga", 0.0028, 0.8346, 0.0559], ["Ga", 0.9985, 0.3332, 0.0564], ["N", 0.0, 0.5, 0.0688], ["N", 0.1667, 0.8333, 0.0688], ["N", 0.0, 0.0, 0.0688], ["N", 0.1667, 0.3333, 0.0688], ["N", 0.3333, 0.6667, 0.0688], ["N", 0.3333, 0.1667, 0.0688], ["N", 0.5, 0.5, 0.0688], ["N", 0.6667, 0.8333, 0.0688], ["N", 0.5, 0.0, 0.0688], ["N", 0.6667, 0.3333, 0.0688], ["N", 0.8333, 0.6667, 0.0688], ["N", 0.8333, 0.1667, 0.0688], ["Ga", 0.0, 0.5, 0.1104], ["Ga", 0.1667, 0.8333, 0.1104], ["Ga", 0.0, 0.0, 0.1104], ["Ga", 0.1667, 0.3333, 0.1104], ["Ga", 0.3333, 0.6667, 0.1104], ["Ga", 0.3333, 0.1667, 0.1104], ["Ga", 0.5, 0.5, 0.1104], ["Ga", 0.6667, 0.8333, 0.1104], ["Ga", 0.5, 0.0, 0.1104], ["Ga", 0.6667, 0.3333, 0.1104], ["Ga", 0.8333, 0.6667, 0.1104], ["Ga", 0.8333, 0.1667, 0.1104], ["N", 0.1667, 0.6667, 0.124], ["N", 0.3333, 1.0, 0.124], ["N", 0.1667, 0.1667, 0.124], ["N", 0.3333, 0.5, 0.124], ["N", 0.5, 0.8333, 0.124], ["N", 0.5, 0.3333, 0.124], ["N", 0.6667, 0.6667, 0.124], ["N", 0.8333, 1.0, 0.124], ["N", 0.6667, 0.1667, 0.124], ["N", 0.8333, 0.5, 0.124], ["N", 0.0, 0.8333, 0.124], ["N", 1.0, 0.3333, 0.124], ["Ga", 0.1667, 0.6667, 0.1656], ["Ga", 0.3333, 1.0, 0.1656], ["Ga", 0.1667, 0.1667, 0.1656], ["Ga", 0.3333, 0.5, 0.1656], ["Ga", 0.5, 0.8333, 0.1656], ["Ga", 0.5, 0.3333, 0.1656], ["Ga", 0.6667, 0.6667, 0.1656], ["Ga", 0.8333, 1.0, 0.1656], ["Ga", 0.6667, 0.1667, 0.1656], ["Ga", 0.8333, 0.5, 0.1656], ["Ga", 0.0, 0.8333, 0.1656], ["Ga", 1.0, 0.3333, 0.1656], ["N", 0.0, 0.5, 0.1792], ["N", 0.1667, 0.8333, 0.1792], ["N", 0.0, 0.0, 0.1792], ["N", 0.1667, 0.3333, 0.1792], ["N", 0.3333, 0.6667, 0.1792], ["N", 0.3333, 0.1667, 0.1792], ["N", 0.5, 0.5, 0.1792], ["N", 0.6667, 0.8333, 0.1792], ["N", 0.5, 0.0, 0.1792], ["N", 0.6667, 0.3333, 0.1792], ["N", 0.8333, 0.6667, 0.1792], ["N", 0.8333, 0.1667, 0.1792], ["Ga", 0.0, 0.5, 0.2208], ["Ga", 0.1667, 0.8333, 0.2208], ["Ga", 0.0, 0.0, 0.2208], ["Ga", 0.1667, 0.3333, 0.2208], ["Ga", 0.3333, 0.6667, 0.2208], ["Ga", 0.3333, 0.1667, 0.2208], ["Ga", 0.5, 0.5, 0.2208], ["Ga", 0.6667, 0.8333, 0.2208], ["Ga", 0.5, 0.0, 0.2208], ["Ga", 0.6667, 0.3333, 0.2208], ["Ga", 0.8333, 0.6667, 0.2208], ["Ga", 0.8333, 0.1667, 0.2208], ["N", 0.1667, 0.6667, 0.2344], ["N", 0.3333, 1.0, 0.2344], ["N", 0.1667, 0.1667, 0.2344], ["N", 0.3333, 0.5, 0.2344], ["N", 0.5, 0.8333, 0.2344], ["N", 0.5, 0.3333, 0.2344], ["N", 0.6667, 0.6667, 0.2344], ["N", 0.8333, 1.0, 0.2344], ["N", 0.6667, 0.1667, 0.2344], ["N", 0.8333, 0.5, 0.2344], ["N", 0.0, 0.8333, 0.2344], ["N", 1.0, 0.3333, 0.2344], ["H", 0.3333, 1.0, 0.2561], ["H", 0.1667, 0.1667, 0.2561], ["H", 0.3333, 0.5, 0.2561], ["H", 0.5, 0.8333, 0.2561], ["H", 0.6667, 0.6667, 0.2561], ["H", 0.6667, 0.1667, 0.2561], ["H", 0.8333, 0.5, 0.2561], ["H", 0.0, 0.8333, 0.2561], ["H", 1.0, 0.3333, 0.2561], ["O", 0.876, 0.1591, 0.9645], ["O", 0.6669, 0.8346, 0.7812], ["Hf", 0.7305, 0.8014, 0.8181], ["O", 0.1267, 0.3486, 0.633], ["O", 0.6351, 0.2776, 0.9096], ["O", 0.7422, 0.0689, 0.9122], ["La", 0.2704, 0.2753, 0.9206], ["O", 0.5446, 0.0221, 0.8685], ["La", 0.6877, 0.5061, 0.927], ["O", 0.948, 0.7668, 0.6939], ["O", 0.0053, 0.2842, 0.7291], ["O", 0.6195, 0.2753, 0.8148], ["O", 0.6865, 0.3473, 0.7004], ["La", 0.517, 0.1508, 0.6657], ["O", 0.7059, 0.5126, 0.878], ["O", 0.3994, 0.7911, 0.8247], ["O", 0.5412, 0.0117, 0.6352], ["La", 0.8805, 0.9023, 0.6677], ["O", 0.0617, 0.5665, 0.6909], ["O", 0.7457, 0.8338, 0.9085], ["O", 0.6717, 0.8415, 0.9628], ["O", 0.5991, 0.7297, 0.8553], ["O", 0.9539, 0.9235, 0.9627], ["La", 0.8323, 0.5337, 0.6648], ["Hf", 0.0378, 0.4654, 0.8646], ["O", 0.8504, 0.153, 0.7993], ["O", 0.8281, 0.3911, 0.7771], ["O", 0.0343, 0.102, 0.9202], ["O", 0.7895, 0.9786, 0.8448], ["O", 0.2471, 0.4389, 0.6865], ["La", 0.6764, 0.289, 0.8606], ["O", 0.9419, 0.6525, 0.9265], ["O", 0.254, 0.9867, 0.7512], ["Hf", 0.9547, 0.1714, 0.8363], ["O", 0.463, 0.494, 0.8997], ["O", 0.3243, 0.1599, 0.9559], ["O", 0.6782, 0.5916, 0.8201], ["La", 0.1534, 0.7888, 0.7173], ["O", 0.3477, 0.1383, 0.6335], ["Hf", 0.3476, 0.839, 0.8658], ["La", 0.8818, 0.3964, 0.7304], ["O", 0.709, 0.3677, 0.9622], ["O", 0.11, 0.1518, 0.7579], ["O", 0.9187, 0.5134, 0.8441], ["La", 0.8546, 0.0343, 0.7484], ["O", 0.0545, 0.478, 0.9074], ["La", 0.9085, 0.6163, 0.7998], ["La", 0.4878, 0.6656, 0.7553], ["La", 0.8439, 0.3004, 0.9325], ["O", 0.4163, 0.5401, 0.799], ["O", 0.942, 0.6319, 0.7421], ["La", 0.4949, 0.6843, 0.9324], ["O", 0.5183, 0.2528, 0.7507], ["O", 0.6804, 0.3453, 0.6359], ["O", 0.1259, 0.8184, 0.7935], ["Hf", 0.2811, 0.5719, 0.8201], ["O", 0.8528, 0.706, 0.6354], ["O", 0.4334, 0.33, 0.8469], ["O", 0.9422, 0.875, 0.7521], ["O", 0.0105, 0.4904, 0.9632], ["Hf", 0.3149, 0.8423, 0.7919], ["O", 0.1145, 0.3844, 0.8338], ["O", 0.3905, 0.2677, 0.6937], ["O", 0.4591, 0.4707, 0.6352], ["O", 0.0916, 0.1236, 0.852], ["O", 0.2987, 0.6537, 0.9583], ["Hf", 0.1228, 0.6476, 0.9354], ["O", 0.6494, 0.5627, 0.7523], ["Hf", 0.8375, 0.991, 0.9383], ["O", 0.2297, 0.8142, 0.9034], ["O", 0.4881, 0.0323, 0.7864], ["Hf", 0.1492, 0.5065, 0.659], ["Hf", 0.4638, 0.0468, 0.7422], ["O", 0.7308, 0.8392, 0.7162], ["La", 0.0667, 0.8994, 0.9206], ["O", 0.9256, 0.8682, 0.8082], ["Hf", 0.6998, 0.1946, 0.7876], ["Hf", 0.5615, 0.532, 0.8604], ["La", 0.4788, 0.3595, 0.7926], ["Hf", 0.1147, 0.9887, 0.7786], ["O", 0.6659, 0.8144, 0.6387], ["O", 0.2342, 0.6233, 0.8603], ["O", 0.4692, 0.804, 0.8962], ["La", 0.5073, 0.6329, 0.6667], ["O", 0.2633, 0.1381, 0.8052], ["O", 0.3154, 0.6531, 0.6387], ["O", 0.8839, 0.2559, 0.8649], ["O", 0.9972, 0.5083, 0.6346], ["O", 0.3996, 0.9789, 0.7031], ["Hf", 0.1764, 0.276, 0.7229], ["La", 0.2323, 0.2344, 0.6565], ["O", 0.077, 0.1188, 0.695], ["O", 0.3704, 0.818, 0.7515], ["Hf", 0.6646, 0.9241, 0.88], ["O", 0.2891, 0.1178, 0.8939], ["O", 0.5012, 0.499, 0.959], ["La", 0.4514, 0.0557, 0.9235], ["O", 0.0284, 0.0346, 0.6342], ["O", 0.686, 0.1276, 0.746], ["O", 0.6539, 0.5755, 0.6947], ["O", 0.1674, 0.8255, 0.9595], ["Hf", 0.5397, 0.3934, 0.7196], ["O", 0.1954, 0.6189, 0.7903], ["Hf", 0.2678, 0.1252, 0.8482], ["O", 0.3773, 0.4217, 0.7388], ["O", 0.2728, 0.9459, 0.8451], ["O", 0.5273, 0.0148, 0.9618], ["Hf", 0.8118, 0.7109, 0.7285]]}, "definitions": "The barrier for holes is the channel's valence edge less the insulator's, and that for electrons is the insulator's conduction edge less the channel's. By our own rule, the glass's valence edge passes over one filled level for every 20 anions, which in oxides usually puts it 0.2 to 0.7 eV under the highest, and with nitrogen can put it further. Its conduction edge passes over up to as many empty levels that are spread over fewer than ten atoms.", "run_times": ["r²SCAN and HSE06 on the channel's crystal (4 atoms): 11 s on 16 vCPUs (Intel Xeon).", "melt, quench and vibrations of the glass with PET-MAD, 6 runs (99 atoms): 818 to 2,254 s each on 4 vCPUs (AMD EPYC, Intel Xeon).", "r²SCAN relaxation of the glass in the DFT code, 6 runs (99 atoms): 129 to 934 s each on 16 vCPUs (AMD EPYC, Intel Xeon).", "levels of the glass in the DFT code, once with HSE06 and twice with dielectric-dependent PBE0, 6 runs (99 atoms): 466 to 1,230 s each on 16 vCPUs (AMD EPYC, Intel Xeon).", "melt and quench of the insulator on the channel with PET-MAD, 10 runs (276 atoms): 660 to 1,220 s each on 16 vCPUs (AMD EPYC, Intel Xeon).", "r²SCAN relaxation of the stack in the DFT code, 10 runs (366 atoms): 418 to 2,090 s each on 16 vCPUs (AMD EPYC, Intel Xeon)."]}